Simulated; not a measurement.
{"formula": "Mo2Cr3B2", "space_group": "C2/m", "property": "Bader charges", "method": {"name": "r²SCAN, with Bader's analysis of the density", "program": "our DFT code", "known_error": "In our tests on over 100 crystals, our DFT code's and VASP's mean charges of an element differed by 0.01 e in the median, and by about 0.3 e at most, in perchlorates, where our DFT code's match a calculation with all the electrons."}, "notes": ["A Bader charge is not an oxidation state: in a salt it's usually smaller, and in an alloy it also counts how the atoms share the space.", "Our own script averages the atoms' charges, and gives any maximum of the density on a bond between two like atoms of a non-metal or metalloid to those atoms.", "Electrons between the atoms, as in an electride, count as an atom's unless the density has a maximum there.", "The remaining notes are on the crystal's structure and ground state.", "r²SCAN puts the magnetic metals Cr, Fe and Co too low in energy beside many of their compounds, so one that has been made can seem unstable, most of all where that element is among its competing phases.", "r²SCAN can give a metal moments that are too large, or that the real one lacks, and can choose the wrong order."], "values": {"mean_charges_e": {"Mo": 0.54, "Cr": 0.31, "B": -1.0}, "mean_basin_volumes_Å3": {"Mo": 13.5, "Cr": 10.7, "B": 8.8}}, "structure": {"cell": {"a": 8.669, "b": 3.049, "c": 5.861, "beta": 97.54}, "sites": [["Mo", "4i", 0.3667, 0, 0.6371], ["Cr", "2a", 0, 0, 0], ["Cr", "4i", 0.32, 0, 0.1434], ["B", "4i", 0.071, 0, 0.6303]], "relaxed_in": "r²SCAN", "starting_structure": "a calculated one from the Alexandria database"}, "ground_state": {"method": "r²SCAN", "program": "our DFT code", "energy_above_hull_meV_per_atom": 74, "magnetic_order": "antiferromagnetic"}, "run_times": {"this_property": ["Our DFT code, r²SCAN single point with Bader charges (14 atoms, 560 k-points, spin-polarised): 76 s on 16 vCPUs (AMD EPYC)."]}}